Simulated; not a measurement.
{"formula": "CaFe4Sb12", "space_group": "Im-3", "property": "relaxed structure and ground state", "method": {"name": "r²SCAN+D4", "program": "dft", "in_general": "The crystal is relaxed with density functional theory in a plane-wave PAW code, using r²SCAN+D4, with spin. That is r²SCAN, a meta-GGA functional, with the D4 correction for dispersion forces. DFT starts from a learned potential's guess (PET-MAD or PET-OMat) where that lies near the starting structure, and from the starting structure too where the guess goes far. A few collinear magnetic orders are tried wherever a moment survives, and the relaxation keeps the starting symmetry unless such an order lowers it. All this is at 0 K, for perfectly ordered crystals, without zero-point energy, spin–orbit coupling or a Hubbard U. D4 adds an attraction between pairs of atoms, whose strength goes by their elements, their numbers of neighbours and their estimated charges, and a term for triples. For many elements the pairs' strength can change abruptly with the number of neighbours, which put steps of up to 40 meV per atom in the energies of their measured crystals as we scaled the cells. Such steps turned up with Be, Na, Mg, K, Ca, Cr, Mn, Fe, Co, Ni, Rb, Sr, Tc, Ru, Pd, In, Sn, Cs, Ba, Eu, Re, Os, Tl and Pb, though seldom with some of them. Smaller ones, of up to about 7 meV per atom, also turned up with some of the other elements, most often Mo and W.", "caveats": ["In our tests, without D4, r²SCAN made most magnetic metals' net moments too large, a few by over half. A weak moment can be several times too large, and even a large one may not be real.", "r²SCAN puts the magnetic metals Cr, Fe and Co too low in energy beside many of their compounds, so one that has been made can seem unstable, most of all where that element is among its competing phases. In our tests, the formation energies of CoSb, Co₂P, Zr₂Co, HfCo₂, FeGe, FeSi and Cr₃Si lay about 0.1 to 0.2 eV per atom above measured ones, but those of Pt's alloys with Cr or Fe (CrPt₃, FePt, FePt₃ and Fe₃Pt) lay about as far below."]}, "notes": ["r²SCAN puts the magnetic metals Cr, Fe and Co too low in energy beside many of their compounds, so one that has been made can seem unstable, most of all where that element is among its competing phases. In our tests, the formation energies of CoSb, Co₂P, Zr₂Co, HfCo₂, FeGe, FeSi and Cr₃Si lay about 0.1 to 0.2 eV per atom above measured ones, but those of Pt's alloys with Cr or Fe (CrPt₃, FePt, FePt₃ and Fe₃Pt) lay about as far below.", "In our tests, without D4, r²SCAN made most magnetic metals' net moments too large, a few by over half. A weak moment can be several times too large, and even a large one may not be real.", "The dispersion term of r²SCAN+D4 can change abruptly with an atom's number of neighbours. As we scaled measured crystals' cells, this put steps of up to 25 meV per atom in the energies of some with Ca, and of up to 39 meV per atom in the energies of some with Fe. We didn't check this crystal or its elements' references for such a step. One could make its cell and energy wrong."], "values": {"volume_Å3_per_atom": 22.58, "density_g_per_cm3": 7.46, "formation_energy_eV_per_atom": -0.096, "band_gap_eV": 0.0, "magnetic_order": "antiferromagnetic", "net_spin_moment_μB_per_formula_unit": 0.0, "largest_atomic_spin_moment_μB": 1.37}, "structure": {"cell": {"a": 9.156}, "sites": [["Ca", "2a", 0, 0, 0], ["Fe", "8c", 0.25, 0.25, 0.25], ["Sb", "24g", 0, 0.16, 0.3363]], "relaxed_in": "r²SCAN+D4", "starting_structure": "a calculated one from the Materials Project", "before_relaxation": {"space_group": "Im-3", "cell": {"a": 9.159}, "sites": [["Ca", "2a", 0, 0, 0], ["Fe", "8c", 0.25, 0.25, 0.25], ["Sb", "24g", 0, 0.1606, 0.3349]]}}, "notes_on_the_results": {"notes": ["Relaxed CaFe₄Sb₁₂: space group Im-3, 17 atoms in the primitive cell, 22.58 Å³ per atom, 7.46 g/cm³", "Neighbours: Ca has 12 Sb at 3.41 Å [distorted icosahedron]. Fe has 6 Sb at 2.56 Å [octahedron, angles 85 to 95°]. Sb has 2 Fe at 2.56 Å (127° apart), 2 Sb at 2.93 and 3.00 Å and 1 Ca at 3.41 Å. The shortest Ca–Fe distance is 3.96 Å.", "Formation energy: −0.096 eV per atom, from fcc Ca (space group Fm-3m), ferromagnetic bcc Fe (space group Im-3m) and rhombohedral Sb (space group R-3m).", "Magnetism: antiferromagnetic, with no net moment. Spins are opposed in all of the Fe–Fe pairs at 4.58 Å and in none at 6.47 Å. The spins form alternating (111) layers, 2.6 Å apart. The moments within atomic spheres, whose radii are about 0.4 of each atom's shortest bond and so grow with it, are Fe ±1.37 μB.", "This is the lowest state found from 11 collinear starts. On the structure relaxed from parallel spins, rougher runs with fewer k-points give the states these energies in meV per Fe, by the share of Fe–Fe pairs that are opposed: this order (all at 4.56 Å), −31; 2/3 at 4.56 Å, −11.6; half at 4.56 Å, −11.1; 1/3 at 4.56 Å, −4.0; parallel (0.8 μB on Fe), 0. With each relaxed and with the full k-points, this state lies 38 meV per Fe below parallel spins. The list leaves out the state without moments, which lies at +130.", "Band gap (r²SCAN+D4): none, so it is a metal. The density of states at the Fermi level, averaged over about 0.1 eV, is 0.26 per eV per atom."]}, "run_times": {"this_calculation": ["r²SCAN+D4 single point, 6 runs (17 atoms): from 7 s (5×5×5 k-mesh, light settings) to 30 s (108 k-points, spin-polarised, light settings) on 4 vCPUs (AMD EPYC), summing to 86 s.", "r²SCAN+D4 single point, 13 runs (spin-polarised): from 9 s (17 atoms, 5×5×5 k-mesh, light settings) to 52 s (34 atoms, 54 k-points, light settings) on 16 vCPUs, summing to 4.3 min.", "r²SCAN+D4 relaxation, 5 runs (spin-polarised): from 10 s (17 atoms, 5×5×5 k-mesh, 4 steps) to 68 s (34 atoms, 54 k-points, 5 steps) on 16 vCPUs (AMD EPYC), summing to 2.2 min.", "r²SCAN+D4 single point with band energies (34 atoms, 128 k-points, bands at 32 k-points, spin-polarised): 2.6 min on 16 vCPUs (AMD EPYC).", "Together these used 2.5 vCPU-hours."]}}